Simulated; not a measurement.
{"formula": "Cs2AgCrCl6", "space_group": "Fm-3m", "property": "effective masses", "method": {"name": "r²SCAN+U+rVV10 without spin–orbit coupling or phonons, as the bare bands' conductivity masses, averaged over each edge's carriers at 300 K", "program": "The DFT code and BoltzTraP2 26.3.1", "known_error": "We have no test on magnets, whose masses depend strongly on the functional and the U."}, "notes": ["The distance to the next band is the least at one k-point, among the states within 0.1 eV of the edge.", "The masses are averaged over magnetic domains.", "The moments are held in their order, which a real crystal may have lost at 300 K. Another order, even of nearly the same energy, can halve or double a heavy mass.", "These masses can depend strongly on the U, and with the same U two codes differed by a quarter in one of our tests. Real carriers in such a crystal may hop as small polarons, which are left out.", "The remaining notes are on the crystal's structure and ground state.", "In our tests on five chlorides and bromides, the gap in r²SCAN with a U was up to 1.5 eV too narrow.", "r²SCAN+U+rVV10 can choose the wrong magnetic order, or give one to a crystal that really has none."], "structure": {"cell": {"a": 10.147}, "sites": [["Cs", "8c", 0.25, 0.25, 0.25], ["Ag", "4a", 0, 0, 0], ["Cr", "4b", 0.5, 0.5, 0.5], ["Cl", "24e", 0.2658, 0, 0]], "relaxed_in": "r²SCAN+U+rVV10 (U = 1 eV on Cr)", "starting_structure": "a calculated one from the Alexandria database"}, "values": {"electron_mass_mₑ": 0.89, "electron_density_of_states_mass_mₑ": 0.87, "effective_density_of_conduction_states_at_300_K_per_cm3": 2e+19, "distance_to_the_next_conduction_band_of_its_spin_eV": 0.44, "hole_mass_mₑ": 0.92, "hole_density_of_states_mass_mₑ": 5.9, "effective_density_of_valence_states_at_300_K_per_cm3": 3.6e+20, "distance_to_the_next_valence_band_of_its_spin_eV": 0.0}, "ground_state": {"method": "r²SCAN+U+rVV10", "program": "dft", "energy_above_hull_meV_per_atom": 0, "magnetic_order": "antiferromagnetic"}, "notes_on_the_results": {"notes": ["The magnetic cell is twice as large as the crystal's primitive cell. That folds the bands, so the next band can be the same one, brought from another wavevector."]}, "run_times": {"this_property": ["r²SCAN+U+rVV10 single point with band energies, 7 runs (20 atoms, 108 k-points, spin-polarised): from 13 s (bands at 1 k-point) to 2.5 min (bands at 250 k-points) on 16 vCPUs, summing to 8.7 min.", "BoltzTraP2, band interpolation and Boltzmann transport (20 atoms, 10 bands, 591 irreducible k-points): 9 s on 4 vCPUs (AMD EPYC).", "Together these used 2.3 vCPU-hours."]}}